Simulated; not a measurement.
{"formula": "RbEu2F8", "space_group": "C2/m", "property": "plasma frequency and Fermi velocity", "method": {"name": "r²SCAN", "program": "The DFT code and BoltzTraP2 26.3.1", "known_error": "In our tests on 28 metals, its plasma frequencies missed the measured ones by 13% in the median and were mostly too high, most of all in the magnets Fe and FeSn, at 1.7 and 2.6 times the measured."}, "notes": ["BoltzTraP2 interpolated the bands from 475 irreducible k-points. The sums over the Fermi surface are at 300 K, without spin–orbit coupling. The plasma frequency is Drude's, unscreened. All electrons are taken to have one mean free path λ, which isn't calculated. Correlations that make electrons heavier are left out.", "r²SCAN puts europium's filled 4f states too high, so the real crystal may be a semiconductor, with no Fermi surface.", "These are the figures of the magnetic order that is given, and can change much with that order.", "The remaining notes are on the crystal's structure and ground state.", "r²SCAN can make the volume of a compound of divalent Eu 5% too small. It also binds trivalent Eu too weakly, by about 0.6 eV for each Eu atom beyond its usual error, in our test against measurement.", "r²SCAN can choose the wrong magnetic order in a metal."], "caution": "Some of these results are doubtful; see the notes after them.", "values": {"plasma_frequency_eV": 0.41, "rms_fermi_velocity_1e5_m_per_s": 0.3, "resistivity_times_mean_free_path_1e-16_ohm_m2": 98.1, "lowest_plasma_frequency_eV": 0.06, "highest_plasma_frequency_eV": 0.63, "resistivity_times_mean_free_path_along_best_axis_1e-16_ohm_m2": 42.2, "resistivity_times_mean_free_path_along_worst_axis_1e-16_ohm_m2": null}, "structure": {"cell": {"a": 6.965, "b": 10.933, "c": 4.371, "beta": 97.29}, "sites": [["Rb", "2a", 0, 0, 0], ["Eu", "4h", 0, 0.3263, 0.5], ["F", "4g", 0, 0.2732, 0], ["F", "4i", 0.4025, 0, 0.2413], ["F", "8j", 0.1895, 0.1473, 0.5642]], "relaxed_in": "r²SCAN", "starting_structure": "a guess, made by putting other elements into another crystal's structure, and relaxing or resizing it with learned potentials"}, "ground_state": {"method": "r²SCAN", "program": "dft", "energy_above_hull_meV_per_atom": 1, "magnetic_order": "antiferromagnetic"}, "notes_on_the_results": {"notes": ["The plasma frequency is 0.63 eV along a, 0.30 along b and 0.06 normal to the ab plane, with a root mean square of 0.41. On their own k-mesh, these sums have 1.09 states per eV and atom at the Fermi level.", "The resistivity times λ is 42.2 × 10⁻¹⁶ Ω m² along a, 156 along b and 2200 normal to the ab plane, with a harmonic mean of 98.1. A product of over 999 isn't given as a value, since it is only rough, and the k-mesh's noise can make it far too low.", "A plasma frequency under 0.2 eV may be mostly the k-mesh's noise.", "The remaining notes are on the crystal's structure and ground state.", "Its Eu has a moment of about 6 μB, which marks it as trivalent, or nearly so. The real trivalent ion has no moment in its ground state, since its orbital moment, which is left out here, cancels its spin. r²SCAN also puts its one empty majority-spin 4f level at or just above the Fermi level, which closes any real gap or makes it far too narrow.", "Against the structure on which the magnetic orders were first compared, the lowest one's relaxation strains the crystal by up to 1.1%.", "The ground state's Fermi level lies about 0.1 eV below a gap of about 0.5 eV, with 2 holes between them for every 22 atoms. r²SCAN puts europium's filled 4f states too high, which often closes a gap. In that functional the crystal's electrons nearly fill whole bands, so the real one may well be a semiconductor."]}, "run_times": {"this_property": ["r²SCAN single point with band energies, 6 runs (22 atoms, 324 k-points, spin-polarised): from 60 s (bands at 196 k-points) to 2.5 min (bands at 238 k-points) on 16 vCPUs (Intel Xeon), summing to 11 min.", "BoltzTraP2, band interpolation and Boltzmann transport, 3 runs (22 atoms, 10 bands): from 4 s (72 irreducible k-points) to 5 s (475 irreducible k-points) on 4 vCPUs (AMD EPYC), summing to 13 s.", "Together these used 2.9 vCPU-hours."]}}